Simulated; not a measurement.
{"formula": "IrSiS", "space_group": "P2_1/c", "property": "point defect", "of": {"defect": "F on S's site"}, "method": {"name": "r²SCAN supercell at one k-point, searched from several starting structures in PBEsol, corrected for its size, and set against HSE06's band edges", "program": "VASP 6.6.1, with our DFT code for the band edges and the permittivity, and pydefect 0.10.1 for the correction"}, "notes": ["Charges from +1 to −3 were calculated, in a supercell of 72 atoms whose images lie 11.2 Å apart. There, at one mean-value k-point, away from Γ, VASP relaxed 18 defect structures with PBEsol, and then, with r²SCAN, the best at each charge that the defect held. A relaxation stops, often at its first step in the second functional, once it is predicted to gain under 4 meV more in the first or 8 meV in the second, and that gain is counted. One that runs out of steps may have up to 50 meV left. The size correction (after Kumagai and Oba) uses a static permittivity of 15.9 to 17.2 by axis.", "F₂ is taken as no richer than at 1000 K and 1 bar, and all else is at 0 K.", "The remaining notes are on the crystal's structure and ground state.", "The gap in r²SCAN is typically 20 to 30% too narrow, by our tests."], "caution": "Some of these results are doubtful; see the notes after them.", "values": {"host_band_gap_eV": 1.81, "stable_charges": [1, 0, -1], "further_charges_may_be_stable": true, "transition_levels": [{"charges": "+1/0", "above_valence_band_eV": 1.38, "below_conduction_band_eV": 0.43}, {"charges": "0/-1", "above_valence_band_eV": 1.61, "below_conduction_band_eV": 0.2}], "formation_energy_with_fermi_level_at_valence_band_top_eV": {"+1": 1.39, "0": 2.77, "-1": 4.38}, "formation_energy_with_fermi_level_in_mid_gap_eV": 2.29, "growth_for_these_energies": {"favours_the_defect": "most", "chemical_potentials_from_elements_at_0_K_eV": {"F": -3.98, "S": -0.7}, "in_equilibrium_with": ["solid Ir₃Si₂ (structure by analogy)", "solid SiF₄ from the Materials Project", "solid IrSi from the Materials Project"]}, "unpaired_electrons": {"+1": 0, "0": 1, "-1": null}}, "structure": {"cell": {"a": 5.861, "b": 5.896, "c": 5.954, "beta": 111.6}, "sites": [["Ir", "4e", 0.2283, 0.005, 0.2079], ["Si", "4e", 0.1606, 0.1304, 0.8164], ["S", "4e", 0.3392, 0.6126, 0.1355]], "relaxed_in": "r²SCAN", "starting_structure": "a guess, made by putting other elements into another crystal's structure, and relaxing or resizing it with learned potentials"}, "ground_state": {"method": "r²SCAN", "program": "our DFT code", "energy_above_hull_meV_per_atom": 0, "magnetic_order": "none"}, "notes_on_the_results": {"notes": ["Aligned by the mean electrostatic potential, HSE06's valence-band top lies 0.35 eV below r²SCAN's, and its conduction-band bottom 0.18 eV above r²SCAN's, whose gap is 1.28 eV with the supercell's settings. These values leave out spin–orbit coupling, which narrows the ground state's gap by 0.08 eV. Unless it is said below, a deep level stays put while those edges move, so its depth changes by that edge's shift.", "At a charge of 0 and −1 the electron has a wide orbital made of the band's own states, so that electron's energy is counted from the conduction-band bottom, and moves with it from r²SCAN to HSE06.", "At a charge of +1, it has 1 Si at 1.72 Å, where S had 1 Si at 2.27 Å and 3 Ir at 2.44 to 2.48 Å (of which 3 Ir are now 2.69 to 2.85 Å away), and lies 0.5 Å off the site. At a charge of 0, with one unpaired electron, it has 1 Si at 1.70 Å, where S had 1 Si at 2.27 Å and 3 Ir at 2.44 to 2.48 Å (of which 3 Ir are now 2.71 to 2.84 Å away), and lies 0.6 Å off the site. At a charge of −1, with two unpaired electrons and 47% of the atoms' spin on three Ir, it has 1 Si at 1.69 Å and 1 Ir at 2.67 Å, where S had 1 Si at 2.27 Å and 3 Ir at 2.44 to 2.48 Å (of which 2 Ir are now 2.74 to 2.92 Å away), and lies 0.6 Å off the site.", "The following capture's numbers are only for information, and aren't settled, since a carrier has a wide orbital, which so small a cell confines. At a charge of 0 the defect can capture a hole from the valence-band top, which frees 1.38 eV. The atoms then move, by 1.0 amu^½ Å in mass-weighted distance, and give 0.09 eV to phonons, so the emission peaks at 1.29 eV. Of that relaxation, 0.03 eV is the correction for the cell's size, mostly for the ions' polarisation beyond it. The motion and its forces are only those within the cell. They relax too little within the cell for the phonons' energy to be told from noise, but by a classical estimate the band is 0.16 eV wide at half its height at 300 K. As it came, that energy is 41 meV, for a Huang–Rhys factor of 2.2, which is only for information. The two states' parabolas cross 4.8 eV up, which is the classical barrier to capture without light. Any error in HSE06's gap passes into these energies.", "The spin isn't settled, since with no unpaired electrons the charge of −1 lies only about 0.03 eV higher than with two. This method has missed carriers that trap themselves on low-spin Co in its oxides, so it may miss one on Ir here, and a level near a band edge may in truth be deeper. At a charge of −1 the extra electrons spread widely from each of the search's usual starting structures that settled in PBEsol, whose conduction band lies too low. So four distorted starting structures were relaxed again at a k-point where that band lies 0.29 eV higher. None gave a settled structure with those electrons localised in the gap. A DX centre isn't ruled out.", "These further numbers aren't settled. A state at a charge of −3 isn't counted, since a carrier is too loosely held for this method to be trusted on its energy. If it is counted, then by r²SCAN's own states, at +1, 0, −1, −2 and −3, (−1/−3) lies 0.05 eV below the conduction-band bottom. A carrier in a wide orbital is counted from its band edge there, and moves with it from r²SCAN to HSE06. The energy of so spread an electron depends on the cell. At its one k-point, the perfect crystal's lowest empty level lies 0.17 eV above the conduction-band bottom.", "With the Fermi level at the valence-band top, the formation energy is 6.24 eV at a charge of −2. By these runs that charge is never stable, and in a larger cell the defect may not keep it.", "The charge 0 is stable by only 0.11 eV, which is within this method's error, so it may not be stable at all. Each charge's spin was chosen at a k-point that splits degenerate levels, and in PBEsol unless another came close there, so a higher one may be the true one. Only the nearest neighbours are listed, so longer bonds may be left out."], "on_the_method": {"known_error": "Twenty donors' levels were 0.15 eV from measured ones on average, but the seven deeper than 0.1 eV were 0.4 off and the worst 1.4; formation energies were 0.5 eV off for Schottky and Frenkel pairs, nearly all in halides, and a like calculation of neutral oxygen vacancies was 0.8 eV off."}}, "run_times": {"this_property": ["Our DFT code, r²SCAN single point (12 atoms, 48 k-points): 5 s on 4 vCPUs (AMD EPYC).", "Our DFT code, HSE06 single point with band energies (12 atoms, 80 k-points, bands at 7 k-points): 2.7 min on 16 vCPUs (Intel Xeon).", "Our DFT code, r²SCAN single point with band energies (12 atoms, 96 k-points, bands at 4 k-points): 16 s on 4 vCPUs (Intel Xeon).", "Our DFT code, r²SCAN DFPT Γ-point phonons, permittivity and Born charges with their ground state (12 atoms, 128 k-points, further k-points of its own for the field's response): 1.7 min on 16 vCPUs (AMD EPYC).", "pydefect, finite-size charge corrections, 23 runs: 2 to 3 s each on 4 vCPUs, summing to 51 s.", "Its runs, timed or not, include those on the perfect crystal, and any on an element, but not those behind its hull of competing phases."]}}